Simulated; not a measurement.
{"formula": "LaMg2NbN4", "space_group": "Pmn2_1", "property": "point defect", "of": {"defect": "N vacancy", "site": ["N", "4b", 0.2162, 0.6608, 0.6055]}, "method": {"name": "r²SCAN supercell at one k-point, searched from several starting structures in PBEsol, corrected for its size, and set against HSE06's band edges", "program": "VASP 6.6.1, with our DFT code for the band edges and the permittivity, and pydefect 0.10.1 for the correction", "known_error": "Seven anion vacancies' levels were 0.6 eV from measured ones on average; formation energies were 0.5 eV off for Schottky and Frenkel pairs, nearly all in halides, and a like calculation of neutral oxygen vacancies was 0.8 eV off."}, "notes": ["The remaining notes are on the crystal's structure and ground state.", "The gap in r²SCAN is typically 20 to 30% too narrow, by our tests."], "caution": "Some of these results are doubtful; see the notes after them.", "structure": {"cell": {"a": 7.4, "b": 5.938, "c": 5.465}, "sites": [["La", "2a", 0, 0.1776, 0], ["Mg", "4b", 0.2493, 0.3316, 0.4846], ["Nb", "2a", 0, 0.8056, 0.4797], ["N", "2a", 0, 0.1352, 0.5322], ["N", "2a", 0, 0.786, 0.1245], ["N", "4b", 0.2162, 0.6608, 0.6055]], "relaxed_in": "r²SCAN", "starting_structure": "a calculated one from the Alexandria database"}, "values": {"host_band_gap_eV": 3.5, "stable_charges": [3, 2, 1, 0, -1], "further_charges_may_be_stable": true, "transition_levels": [{"charges": "+3/+2", "above_valence_band_eV": 0.12, "below_conduction_band_eV": 3.39}, {"charges": "+2/+1", "above_valence_band_eV": 1.04, "below_conduction_band_eV": 2.46}, {"charges": "+1/0", "above_valence_band_eV": 2.79, "below_conduction_band_eV": 0.72}, {"charges": "0/-1", "above_valence_band_eV": 3.25, "below_conduction_band_eV": 0.25}], "formation_energy_with_fermi_level_at_valence_band_top_eV": {"+3": -2.0, "+2": -1.88, "+1": -0.84, "0": 1.95, "-1": 5.2, "-2": 8.79, "-3": 12.78}, "formation_energy_with_fermi_level_in_mid_gap_eV": 0.91, "growth_for_these_energies": {"favours_the_defect": "most", "chemical_potentials_from_elements_at_0_K_eV": {"N": -2.0}, "in_equilibrium_with": ["the phases into which the crystal would decompose, in its place", "solid Mg₂NbN₃ from the Materials Project", "solid Mg₃N₂ from the Materials Project", "solid MgNb₂N₃ from our own calculations"]}, "opposite_growth": {"chemical_potentials_from_elements_at_0_K_eV": {"N": -1.03}, "in_equilibrium_with": ["the phases into which the crystal would decompose, in its place", "N₂ gas at 1000 K and 1 bar"], "adds_to_formation_energy_eV": 0.97}, "unpaired_electrons": {"+3": 0, "+2": 1, "+1": 0, "0": 1, "-1": null}, "capture_of_a_carrier": {"charge_before": 2, "captures": "electron", "zero_phonon_line_eV": 2.46, "relaxation_energy_eV": 0.5, "mean_phonon_energy_meV": 50, "huang_rhys_factor": 10.0, "classical_barrier_to_nonradiative_capture_eV": 1.94, "emission_peak_if_radiative_eV": 1.96, "emission_width_at_300_K_eV": 0.43}}, "ground_state": {"method": "r²SCAN", "program": "our DFT code", "energy_above_hull_meV_per_atom": 10, "magnetic_order": "none"}, "notes_on_the_results": {"notes": ["Charges from +3 to −3 were calculated, in a supercell of 64 atoms whose images lie 10.9 Å apart. There, at one mean-value k-point, away from Γ, VASP relaxed 17 defect structures with PBEsol, and then, with r²SCAN, the best at each charge that the defect held. A relaxation stops, often at its first step in the second functional, once it is predicted to gain under 4 meV more in the first or 8 meV in the second, and that gain is counted. One that runs out of steps may have up to 50 meV left. The size correction (after Kumagai and Oba) uses a static permittivity of 11.6 to 15.5 by axis. Of three sites it is on the one that is lowest at a charge of +3, by 0.23 and 0.56 eV in PBEsol. Its other charges were started only there, and on another site its levels may differ.", "Aligned by the mean electrostatic potential, HSE06's valence-band top lies 0.52 eV below r²SCAN's, and its conduction-band bottom 0.13 eV above r²SCAN's, whose gap is 2.85 eV with the supercell's settings. Unless it is said below, a deep level stays put while those edges move, so its depth changes by that edge's shift.", "At a charge of +3, its nearest Nb (at first 1.94 Å away) moves by under 0.05 Å on average, and its 2 nearest Mg (at first 2.08 Å away) move about 0.45 Å outwards. At a charge of +2, with one unpaired electron and 56% of the atoms' spin on one Nb, its nearest Nb (at first 1.94 Å away) moves by under 0.05 Å on average, and its 2 nearest Mg (at first 2.08 Å away) move about 0.3 Å outwards. At a charge of +1, its nearest Nb (at first 1.94 Å away) moves about 0.05 Å outwards, and its 2 nearest Mg (at first 2.08 Å away) move about 0.05 Å outwards. At a charge of 0, with one unpaired electron and 47% of the atoms' spin on one Nb, its nearest Nb (at first 1.94 Å away) moves about 0.05 Å inwards, and its 2 nearest Mg (at first 2.08 Å away) move by under 0.05 Å on average. At a charge of −1, with two unpaired electrons and 44% of the atoms' spin on one Nb, its nearest Nb (at first 1.94 Å away) moves about 0.05 Å inwards, and its 2 nearest Mg (at first 2.08 Å away) move about 0.05 Å inwards.", "These energies put the crystal 10 meV per atom above its competing phases of other formulas, which is within the functional's error, so it is taken as level with them, which narrows the chemical potentials' range or fixes them.", "At a charge of +2 the defect can capture an electron from the conduction-band bottom, which frees 2.46 eV. The atoms then move, by 2.8 amu^½ Å in mass-weighted distance, and give 0.50 eV to phonons, so the emission peaks at 1.96 eV. Of that relaxation, 0.21 eV is the correction for the cell's size, mostly for the ions' polarisation beyond it. The motion and its forces are only those within the cell. By the forces that set off that motion, the phonons' mean energy is 50 meV, and so the Huang–Rhys factor is 10. That makes the band 0.37 eV wide at half its height in the cold, and 0.43 eV at 300 K. The two states' parabolas cross 1.9 eV up, which is the classical barrier to capture without light. Any error in HSE06's gap passes into these energies. Stiff modes rule the phonons' mean energy, so the Huang–Rhys factor is a lower bound. In our tests in GaN, this method's emission peaks were 0.15 to 0.9 eV too low.", "The spin isn't settled, since with no unpaired electrons the charge of −1 lies only about 0.02 eV higher than with two. Much of the conduction-band bottom lies on La, whose 4f levels r²SCAN misplaces, so the defect's levels are less sure than usual. That near the valence-band top, and at so high a charge, (+3/+2) may not lie in the gap at all, given the error of the correction for the cell's size.", "A separate search, for the crystal's doping limits, found this defect lower, with a formation energy at the valence-band top of 5.04 eV at a charge of −1 and 8.55 eV at −2, though perhaps on another site. So a stable charge or a level may be missing or wrong here.", "N₂ is taken as no richer than at 1000 K and 1 bar, and all else is at 0 K. With the Fermi level less than 0.94 eV above the valence-band top its energy is below zero, so it would form until it had pushed the Fermi level back.", "The level (+3/+2) lies inside r²SCAN's own valence band, and would leave the gap if it moved with that edge to HSE06's. Each charge's spin was chosen at a k-point that splits degenerate levels, and in PBEsol unless another came close there, so a higher one may be the true one. HSE06 often makes so wide a gap too narrow, by a few tenths of an eV or, in the widest, by over 2 eV, so levels may lie further from one edge or both than is given, and one just inside the true gap may be missed. The edges' error also passes into the formation energies of charged states, and of those with a shallow or localised carrier."]}, "run_times": {"this_property": ["Our DFT code, r²SCAN single point (16 atoms, 36 k-points): 10 s on 4 vCPUs (AMD EPYC).", "Our DFT code, HSE06 single point with band energies (16 atoms, 54 k-points, bands at 2 k-points): 1.7 min on 16 vCPUs (Intel Xeon).", "Our DFT code, r²SCAN single point with band energies (16 atoms, 72 k-points, bands at 4 k-points): 28 s on 4 vCPUs (Intel Xeon).", "Our DFT code, r²SCAN DFPT Γ-point phonons, permittivity and Born charges with their ground state (16 atoms, 36 k-points, further k-points of its own for the field's response): 41 s on 16 vCPUs (Intel Xeon).", "pydefect, finite-size charge corrections, 24 runs: 2 to 3 s each on 4 vCPUs, summing to 60 s.", "Its runs, timed or not, include those on the perfect crystal, and any on an element, but not those behind its hull of competing phases."]}}